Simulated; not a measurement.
{"series": "ZrO2 with n Si on cation sites and n Ti on cation sites, in a cell of 32 formula units, stress-free", "what_changes": "the number n", "about": "These values are gathered from the members' own records, and the series may have further members that aren't given here. A pair of members is compared in the methods that have both. The methods disagree on it if two put it in opposite orders, each by more than any stated margin, and it's otherwise too close to tell if one is within that margin. Signs are counted likewise. A percentage is null where the mean size is within the margin. Agreement between methods doesn't show that they're right.", "quantities": [{"quantity": "the monoclinic (P2₁/c) phase's energy over the polar phase's, in meV per formula unit", "methods_and_checks": ["DFT, from structures that the learned potential PET-MAD proposed. Each semilocal functional has its own relaxations, and any other method is a single point on those of r²SCAN+rVV10. The nearest checks against measurements follow, for r²SCAN+rVV10. The tetragonal phase's energy over the monoclinic's at 0 K, against the heats of that change in hot HfO2 and ZrO2: 28% too high on 2 values (mark 30%); the change is 98% off. This missed our marks. Whether the dopants with which one lab found a high remanent polarisation (Y, La, Sr, Ba, Nd, Sm and Er) favour polar over monoclinic HfO2, at 6.25%, more than those with a low one (Al, Ga, In, Mg, Co and Ni): 42 of 42 pairs go the right way. This met our marks. The order within either group wasn't tested. Which way HfO2's phases move with more Y, Sr, Ba, Mg or Ce, against experiment: 5 of 6 go the right way. This met our marks. The wrong one is Mg's."], "members": [{"member": "n = 0 (Zr32O64)", "r²SCAN+rVV10": -34.2, "r²SCAN": -50.4, "PBEsol": -52.7, "LDA": -39.5, "HSE06": -62.7, "RPA@r²SCAN": -39.3}, {"member": "n = 1 (Zr30SiTiO64)", "note": "Its own record lists a doubt. The cell that is listed as the polar phase is strongly distorted, and lies 38% of the way to the tetragonal phase.", "r²SCAN": -44.6, "PBEsol": -50.5, "LDA": -38.8, "HSE06": -58.5}, {"member": "n = 2 (Zr28Si2Ti2O64)", "note": "No value, as the polar phase relaxed to a structure nearer to the tetragonal phase."}]}, {"quantity": "the tetragonal (P4₂/nmc) phase's energy over the polar phase's, in meV per formula unit", "methods_and_checks": ["DFT, from structures that the learned potential PET-MAD proposed. Each semilocal functional has its own relaxations, and any other method is a single point on those of r²SCAN+rVV10. The nearest checks against measurements follow, for r²SCAN+rVV10. The tetragonal phase's energy over the monoclinic's at 0 K, against the heats of that change in hot HfO2 and ZrO2: 28% too high on 2 values (mark 30%); the change is 98% off. This missed our marks. Whether the dopants with which one lab found a high remanent polarisation (Y, La, Sr, Ba, Nd, Sm and Er) favour polar over monoclinic HfO2, at 6.25%, more than those with a low one (Al, Ga, In, Mg, Co and Ni): 42 of 42 pairs go the right way. This met our marks. The order within either group wasn't tested. Which way HfO2's phases move with more Y, Sr, Ba, Mg or Ce, against experiment: 5 of 6 go the right way. This met our marks. The wrong one is Mg's."], "members": [{"member": "n = 0 (Zr32O64)", "r²SCAN+rVV10": 26.8, "r²SCAN": 30.4, "PBEsol": 26.0, "LDA": 10.1, "HSE06": 31.7, "RPA@r²SCAN": 24.3}, {"member": "n = 1 (Zr30SiTiO64)", "note": "Its own record lists a doubt. The cell that is listed as the polar phase is strongly distorted, and lies 38% of the way to the tetragonal phase.", "r²SCAN": -11.1, "PBEsol": -14.9, "LDA": -30.5, "HSE06": -8.9}, {"member": "n = 2 (Zr28Si2Ti2O64)", "note": "No value, as the polar phase relaxed to a structure nearer to the tetragonal phase."}]}, {"quantity": "the polar phase's gap, in eV", "methods_and_checks": ["DFT, from structures that the learned potential PET-MAD proposed. Each semilocal functional has its own relaxations, and any other method is a single point on those of r²SCAN+rVV10. The gap counts a defect's level. The nearest checks against measurements follow. The HSE06 gap, against a film of Hf0.5Zr0.5O2: 6% too high on 1 value (mark 10%). This met our marks."], "members": [{"member": "n = 0 (Zr32O64)", "r²SCAN+rVV10": 4.4, "r²SCAN": 4.4, "PBEsol": 3.87, "LDA": 3.9, "HSE06": 5.52, "G₀W₀@r²SCAN": 5.76}, {"member": "n = 1 (Zr30SiTiO64)", "note": "Its own record lists a doubt. The cell that is listed as the polar phase is strongly distorted, and lies 38% of the way to the tetragonal phase.", "r²SCAN+rVV10": 3.63, "r²SCAN": 3.66, "PBEsol": 3.16, "LDA": 3.14, "HSE06": 4.89}, {"member": "n = 2 (Zr28Si2Ti2O64)", "note": "No value, as the polar phase relaxed to a structure nearer to the tetragonal phase."}], "agreement": {"margin": 0.03, "all methods": {"on_each_member's_sign": {"agree": 2, "disagree": 0}, "on_each_pair's_order": {"agree": 1, "disagree": 0}}, "r²SCAN against r²SCAN+rVV10": {"on_each_member's_sign": {"agree": 2, "disagree": 0}, "on_each_pair's_order": {"agree": 1, "disagree": 0}, "mean_difference": 0.015, "mean_absolute_difference_as_percent_of_the_mean_size": 0.4, "mean_absolute_difference_in_changes_between_members_as_percent_of_their_mean_size": 3.9}, "PBEsol against r²SCAN+rVV10": {"on_each_member's_sign": {"agree": 2, "disagree": 0}, "on_each_pair's_order": {"agree": 1, "disagree": 0}, "mean_difference": -0.5, "mean_absolute_difference_as_percent_of_the_mean_size": 12.5, "mean_absolute_difference_in_changes_between_members_as_percent_of_their_mean_size": 7.8}, "LDA against r²SCAN+rVV10": {"on_each_member's_sign": {"agree": 2, "disagree": 0}, "on_each_pair's_order": {"agree": 1, "disagree": 0}, "mean_difference": -0.495, "mean_absolute_difference_as_percent_of_the_mean_size": 12.3, "mean_absolute_difference_in_changes_between_members_as_percent_of_their_mean_size": 1.3}, "HSE06 against r²SCAN+rVV10": {"on_each_member's_sign": {"agree": 2, "disagree": 0}, "on_each_pair's_order": {"agree": 1, "disagree": 0}, "mean_difference": 1.19, "mean_absolute_difference_as_percent_of_the_mean_size": 29.6, "mean_absolute_difference_in_changes_between_members_as_percent_of_their_mean_size": 18.2}}}, {"quantity": "the barrier to uniform reversal by the tetragonal structure, in meV per formula unit", "methods_and_checks": ["DFT, from structures that the learned potential PET-MAD proposed. Each semilocal functional has its own relaxations, and any other method is a single point on those of r²SCAN+rVV10. A barrier is its top over the starting state, so it leaves out the larger climb from any lower structure on the way. Barriers have no measured values. The nearest checks against measurements follow, for r²SCAN+rVV10. The steepest slope of a uniform reversal's energy against its polarisation, on the route where it's least, against the coercive fields along c of (111) HfO2 films with Ce, Y or Zr: 7.7 times as large on 5 values (mark 50%). This missed our marks. Films switch by nuclei and moving walls."], "members": [{"member": "n = 0 (Zr32O64)", "r²SCAN+rVV10": 42.2, "r²SCAN": 40.8, "PBEsol": 41.5, "LDA": 39.0, "HSE06": 41.1, "RPA@r²SCAN": 45.6}, {"member": "n = 1 (Zr30SiTiO64)", "note": "Its own record lists a doubt. The cell that is listed as the polar phase is strongly distorted, and lies 38% of the way to the tetragonal phase.", "r²SCAN": 19.9, "PBEsol": 19.2, "LDA": 19.6}, {"member": "n = 2 (Zr28Si2Ti2O64)", "note": "No value, as the polar phase relaxed to a structure nearer to the tetragonal phase."}]}, {"quantity": "the barrier to uniform reversal across the cation planes, in meV per formula unit", "methods_and_checks": ["DFT, from structures that the learned potential PET-MAD proposed. Each semilocal functional has its own relaxations, and any other method is a single point on those of r²SCAN+rVV10. A barrier is its top over the starting state, so it leaves out the larger climb from any lower structure on the way. Barriers have no measured values. The nearest checks against measurements follow, for r²SCAN+rVV10. The steepest slope of a uniform reversal's energy against its polarisation, on the route where it's least, against the coercive fields along c of (111) HfO2 films with Ce, Y or Zr: 7.7 times as large on 5 values (mark 50%). This missed our marks. Films switch by nuclei and moving walls."], "members": [{"member": "n = 0 (Zr32O64)", "r²SCAN+rVV10": 129.1, "r²SCAN": 142.4, "PBEsol": 134.8, "LDA": 130.7, "HSE06": 163.8, "RPA@r²SCAN": 144.0}, {"member": "n = 1 (Zr30SiTiO64)", "note": "Its own record lists a doubt. The cell that is listed as the polar phase is strongly distorted, and lies 38% of the way to the tetragonal phase.", "r²SCAN": 150.6, "PBEsol": 131.9, "LDA": 128.7, "HSE06": 168.2}, {"member": "n = 2 (Zr28Si2Ti2O64)", "note": "No value, as the polar phase relaxed to a structure nearer to the tetragonal phase."}]}, {"quantity": "the barrier on the lowest free path found, in meV per formula unit", "methods_and_checks": ["DFT, from structures that the learned potential PET-MAD proposed. Each semilocal functional has its own relaxations, and any other method is a single point on those of r²SCAN+rVV10. A barrier is its top over the starting state, so it leaves out the larger climb from any lower structure on the way. On a free path the rows of atoms needn't reverse in step, so its barrier depends on the cell's size. The main method is r²SCAN+rVV10. The other methods have only the saddle that is highest in the main one. Barriers have no measured values. The nearest checks against measurements follow, for r²SCAN+rVV10. The steepest slope of a uniform reversal's energy against its polarisation, on the route where it's least, against the coercive fields along c of (111) HfO2 films with Ce, Y or Zr: 7.7 times as large on 5 values (mark 50%). This missed our marks. Films switch by nuclei and moving walls."], "members": [{"member": "n = 0 (Zr32O64)", "note": "Its rows are in step at its top.", "r²SCAN+rVV10": 42.2, "r²SCAN": 40.8, "PBEsol": 41.6, "LDA": 38.3, "HSE06": 40.9}, {"member": "n = 1 (Zr30SiTiO64)", "note": "Its own record lists a doubt. The cell that is listed as the polar phase is strongly distorted, and lies 38% of the way to the tetragonal phase.", "r²SCAN": 0.5, "PBEsol": 1.4, "HSE06": 0.8}, {"member": "n = 2 (Zr28Si2Ti2O64)", "note": "No value, as the polar phase relaxed to a structure nearer to the tetragonal phase."}]}, {"quantity": "the polarisation that reverses by the tetragonal structure, in μC/cm²", "methods_and_checks": ["DFT, from structures that the learned potential PET-MAD proposed. Each semilocal functional has its own relaxations, and any other method is a single point on those of r²SCAN+rVV10. The nearest checks against measurements follow, for r²SCAN+rVV10. The polarisation by the tetragonal route, against spontaneous ones inferred from Y-doped HfO2 films: 12% off on 3 values (mark 20%). This met our marks. That polarisation, against √3 times the remanent one of (111) HfO2 films with Ce, Y or Zr: 2.1 times as large on 5 values (mark 20%); the changes are 46% off; 2 of 2 go the right way. This missed our marks. A remanent value counts only the part of a film that is polar and switches."], "members": [{"member": "n = 0 (Zr32O64)", "r²SCAN+rVV10": 53.7, "r²SCAN": 51.7, "PBEsol": 54.5, "LDA": 56.4}, {"member": "n = 1 (Zr30SiTiO64)", "note": "Its own record lists a doubt. The cell that is listed as the polar phase is strongly distorted, and lies 38% of the way to the tetragonal phase.", "r²SCAN": 37.6, "PBEsol": 42.8, "LDA": 44.9}, {"member": "n = 2 (Zr28Si2Ti2O64)", "note": "No value, as the polar phase relaxed to a structure nearer to the tetragonal phase."}]}, {"quantity": "the polarisation that reverses across the cation planes, in μC/cm²", "methods_and_checks": ["DFT, from structures that the learned potential PET-MAD proposed. Each semilocal functional has its own relaxations, and any other method is a single point on those of r²SCAN+rVV10. The nearest checks against measurements follow, for r²SCAN+rVV10. The polarisation by the tetragonal route, against spontaneous ones inferred from Y-doped HfO2 films: 12% off on 3 values (mark 20%). This met our marks. That polarisation, against √3 times the remanent one of (111) HfO2 films with Ce, Y or Zr: 2.1 times as large on 5 values (mark 20%); the changes are 46% off; 2 of 2 go the right way. This missed our marks. A remanent value counts only the part of a film that is polar and switches."], "members": [{"member": "n = 0 (Zr32O64)", "r²SCAN+rVV10": 66.5, "r²SCAN": 67.8, "PBEsol": 66.2, "LDA": 66.1}, {"member": "n = 1 (Zr30SiTiO64)", "note": "Its own record lists a doubt. The cell that is listed as the polar phase is strongly distorted, and lies 38% of the way to the tetragonal phase.", "r²SCAN": 79.9, "PBEsol": 76.9, "LDA": 77.1}, {"member": "n = 2 (Zr28Si2Ti2O64)", "note": "No value, as the polar phase relaxed to a structure nearer to the tetragonal phase."}]}]}